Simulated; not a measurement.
{"formula": "TaB2", "space_group": "P6/mmm", "property": "relaxed structure and ground state", "method": {"name": "vdW-DF3-opt2", "program": "VASP 6.6.1", "in_general": "The crystal is relaxed with density functional theory in VASP, a plane-wave PAW code, using vdW-DF3-opt2, a nonlocal van der Waals functional, with spin. DFT starts from a learned potential's guess (PET-MAD or PET-OMat) where that lies near the starting structure, and from the starting structure too where the guess goes far. A few collinear magnetic orders are tried wherever a moment survives, and the relaxation keeps the starting symmetry unless such an order lowers it. All this is at 0 K, for perfectly ordered crystals, without zero-point energy, spin–orbit coupling or a Hubbard U. VASP gives the energies, forces and stresses, and our own optimiser moves the atoms and the cell, with the stress corrected for the finite cutoff."}, "values": {"volume_Å3_per_atom": 9.14, "density_g_per_cm3": 12.27, "formation_energy_eV_per_atom": -0.661, "band_gap_eV": 0.0, "magnetic_order": "none"}, "structure": {"cell": {"a": 3.09, "c": 3.315}, "sites": [["Ta", "1a", 0, 0, 0], ["B", "2d", "1/3", "2/3", 0.5]], "relaxed_in": "vdW-DF3-opt2", "starting_structure": "a measured one from the Crystallography Open Database", "before_relaxation": {"space_group": "P6/mmm", "cell": {"a": 3.098, "c": 3.24}, "sites": [["Ta", "1a", 0, 0, 0], ["B", "2d", "1/3", "2/3", 0.5]]}}, "measured": ["Measured at an unlisted temperature: a = 3.098 Å and c = 3.240 Å (Rieger et al., Monatshefte für Chemie - Chemical Monthly, 1965; COD 1510838). The relaxed volume is 1.8% larger."], "notes_on_the_results": {"notes": ["Relaxed TaB₂: space group P6/mmm, 3 atoms in the primitive cell, 9.14 Å³ per atom, 12.27 g/cm³", "Neighbours: Ta has 12 B at 2.44 Å and 8 Ta (6 at 3.09 and 2 at 3.32 Å). B has 3 B at 1.78 Å and 6 Ta at 2.44 Å.", "Formation energy: −0.661 eV per atom, from bcc Ta (space group Im-3m) and α-rhombohedral B (space group R-3m).", "Magnetism: no moments. No lower state came from starting with parallel spins.", "Band gap (vdW-DF3-opt2): none, so it is a metal. The density of states at the Fermi level, averaged over about 0.1 eV, is 0.33 per eV per atom."]}, "run_times": {"this_calculation": ["VASP, vdW-DF3-opt2 single point, 3 runs (3 atoms, light settings): from 11 s (10×10×10 k-mesh) to 27 s (10×10×10 k-mesh, spin-polarised) on 16 vCPUs, summing to 51 s.", "The learned potential PET-OMat, finite-difference Hessian to precondition DFT's relaxation, 2 runs (3 atoms): 6 to 9 s each on 4 vCPUs (AMD EPYC).", "VASP, vdW-DF3-opt2 relaxation, 2 runs (3 atoms, 3 steps): 22 s (900 k-points) and 73 s (4,624 k-points) on 16 vCPUs (AMD EPYC).", "VASP, vdW-DF3-opt2 single point with band energies (3 atoms, 2,028 k-points, bands at 317 k-points): 32 s on 16 vCPUs (AMD EPYC).", "Together these used 48 vCPU-minutes."]}}